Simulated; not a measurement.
{"formula": "SrSi2O5", "space_group": "Cmce", "property": "vacancy", "of": {"defect": "Si vacancy", "site": ["Si", "8f", 0, 0.008, 0.6381], "charge": 0}, "method": {"name": "r²SCAN supercell, relaxed in a fixed cell", "program": "dft", "known_error": "In 25 pure metals the vacancy's energy was 0.3 eV from the measured one on average and up to 1.1 eV off, and five vacancies other than O's in compounds with a gap were 0.2 to 1.1 eV too low; no alloy or metallic compound was checked, and of magnetic compounds only two oxides, whose O vacancies were 0.3 and 0.9 eV too high."}, "notes": ["Those differ slightly, which adds to the error of any difference between the runs, and can by itself fail a check.", "It is in a supercell of 128 atoms that repeats every 10.5 Å.", "In the compound the chemical potential of Si is at most its element's, and wherever it is lower, the vacancy costs less by as much.", "Only the neutral defect was calculated, though in a crystal with a gap a charged one may cost less.", "An element's sites are numbered in the order in which the structure lists them.", "The remaining notes are on the crystal's structure and ground state.", "The gap in r²SCAN is typically 20 to 30% too narrow, by our tests."], "caution": "Some of these results are doubtful; see the notes after them.", "values": {"formation_energy_with_its_atom_put_in_its_element_eV": 11.57, "the_same_with_no_atom_moved_eV": 14.15, "element_as": "Si (space group Fd-3m)", "change_of_net_moment_muB": 2.0}, "structure": {"cell": {"a": 5.242, "b": 9.29, "c": 13.467}, "sites": [["Sr", "8f", 0, 0.1591, 0.0836], ["Si", "8f", 0, 0.008, 0.6381], ["Si", "8f", 0, 0.1764, 0.8172], ["O", "8e", 0.25, 0.2515, 0.25], ["O", "8f", 0, 0.0144, 0.7569], ["O", "8f", 0, 0.1626, 0.3977], ["O", "16g", 0.2455, 0.0924, 0.9066]], "relaxed_in": "r²SCAN", "starting_structure": "a measured one from the Crystallography Open Database"}, "ground_state": {"method": "r²SCAN", "program": "dft", "energy_above_hull_meV_per_atom": 117, "magnetic_order": "none"}, "notes_on_the_results": {"notes": ["Of the sites that DFT relaxed, the cheapest is Si1.", "Relaxing moves the nearest atoms: 4 O by between 1.23 Å inwards and 0.38 Å outwards. The distances that shorten by 0.4 Å or more, to under 3.6 Å, are 1 O–Sr from 3.00 to 2.57 Å, 1 O–O from 2.67 to 1.33 Å, 2 O–Sr from 3.85 to 2.88 Å, 1 O–Sr from 3.86 to 3.27 Å, 1 O–O from 2.67 to 2.21 Å and 2 O–O from 5.02 to 3.50 Å.", "The crystal's gap in r²SCAN is 5.20 eV, and the vacancy leaves 1.0 empty states in it, about 1.4 eV above the valence band, and 1.0 empty states in it, about 1.9 eV above the valence band.", "Many real oxides, nitrides and halides trap a hole on one or two anions beside a cation's vacancy, and a functional without exact exchange tends to spread it. So such a vacancy's empty levels may lie much deeper in the gap, and nothing here shows that it is a shallow acceptor.", "A learned potential (PET-OMat) gave DFT its first guesses. It also pushed the atoms around this vacancy to look for other minima, and the lowest that it reached in that way led DFT to a higher form. 12 further starting structures for DFT had a new bond or two between the vacancy's anions. Those gave no clearly lower form. The lowest form with a new pair of O that had no moment was also relaxed with spin started on those atoms. That gave the lowest form. Such a starting structure might lower another site too. Such a search can miss a still lower form. Also relaxed: Si1 from a starting structure with bonded anions, 0.11 eV higher (its largest move is O's 1.58 Å, its shortest new contact is O–O at 1.47 Å and its highest filled level lies about 0.6 eV above the valence band); Si1 from a pushed guess, 0.24 eV higher (its largest move is O's 2.10 Å and its shortest new contact is O–O at 1.36 Å); Si2 from a pushed guess, 0.28 eV higher (its largest move is O's 1.51 Å and its shortest new contact is O–O at 1.42 Å); Si1 from a starting structure with bonded anions, 0.59 eV higher; Si1 from a starting structure with bonded anions, 1.02 eV higher; Si2 from the undistorted crystal, 1.21 eV higher; Si1 from a starting structure with bonded anions, 1.26 eV higher; Si1 from the undistorted crystal, 1.50 eV higher; Si2 from a starting structure with bonded anions, 1.95 eV higher; Si2 from a starting structure with bonded anions, 2.74 eV higher; Si2 from a starting structure with bonded anions, 3.39 eV higher. Part of that comparison is only on the relaxation's coarser k-points.", "The remaining notes are on the crystal's structure and ground state.", "Learned potentials relaxed some other structures of this formula and put them higher, and DFT didn't calculate them, so one may still be lower."]}, "run_times": {"this_property": ["The learned potential PET-OMat, relaxations of a supercell with a vacancy (127 atoms, 2 defect positions): 2.7 min on 16 vCPUs (AMD EPYC).", "r²SCAN relaxation in a fixed cell, 24 runs (6 k-points): from 54 s (127 atoms, 9 steps) to 6.4 min (127 atoms, spin-polarised, 9 steps) on 16 vCPUs, summing to 52 min.", "r²SCAN single point, 34 runs (127 atoms): from 36 s (6 k-points) to 7.0 min (18 k-points, spin-polarised) on 16 vCPUs, summing to 40 min.", "r²SCAN single point, 7 runs: from 15 s (32 atoms, 24 k-points) to 9.0 min (127 atoms, 6 k-points, spin-polarised) on 4 vCPUs, summing to 26 min.", "r²SCAN single point (127 atoms, 6 k-points, spin-polarised): 3.6 min on 16 vCPUs (AMD EPYC).", "Together these used 28 vCPU-hours.", "Its runs, timed or not, include those on the perfect crystal, but not any shared ones behind its element's energy."]}}